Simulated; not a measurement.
{"property": "core-level binding energies and their shifts (XPS)", "surface": "bare Ru(0001)", "species": "What this step leaves on the surface.", "step": "Dissociative adsorption, on bare Ru(0001): SiCl₄ dissociates at its bond to Cl", "equation": "SiCl₄ → SiCl₃* + Cl*", "notation": "A star marks what is bound to the surface.", "molecules": ["SiCl₄, silicon tetrachloride"], "structure_from": "r²SCAN+rVV10 in our DFT code relaxed it, after a search with a learned potential. In that functional the step's energy is -3.40 eV, where a negative one is downhill. That doesn't show that the step occurs, and the product may have lower forms.", "series": ["Core levels after a step on several surfaces: SiCl₄ dissociates at its bond to Cl, changing the surface", "Core levels after a step on bare Ru(0001): MCl₄ dissociates at its bond to Cl, changing the central atom M", "Core levels after a step on bare Ru(0001): SiL₄ dissociates at its bond to L, changing the ligand L", "Core levels after a step on bare Ru(0001): a precursor of Si dissociates at its bond to Cl, changing the rest of the precursor"], "slab": "The slab was cut from the bulk crystal, with 4 atomic layers. The lowest 2 are held at the bulk's places. Here its cell has 64 Ru, Si and 4 Cl in all, on 1.01 nm², which makes 0.99 of the added species per nm².", "definition": "A binding energy is the energy that takes one electron out of that atom's core shell, with the other electrons relaxed and the nuclei held, as in the main line of an X-ray photoelectron spectrum (XPS). It counts from the Fermi level. For a shift from a gas, the clean face's work function is added. A shift is this line less the other, so that a positive one is a higher binding energy. Its initial-state part is the change in the depth of the shell's Kohn–Sham level without a hole, and its final-state part is the rest, which is negative where the hole is better screened. Satellites, multiplets and vibrations are left out.", "method": "Plane-wave PAW DFT in VASP 6.6.1, in r²SCAN, RPBE and PBEsol, all on that one structure, with a cutoff of 450 eV, real-space projectors, Gaussian smearing of 0.15 eV, a shifted 3×3 mesh, and the Coulomb kernel cut off across the vacuum. The PAW files are Ru, Si_GW and Cl_GW. Each energy is the difference of two self-consistent total energies, with and without the hole (ΔSCF). The hole is spherical and has no spin, and the rest of the core is frozen. The runs have no spin. The electron goes to the Fermi level. Our own classical correction, for a charge and its mirror image with the calculated dipole, takes out the repulsion of the hole's periodic images. Charges are Bader's, from critic2, and count the hole's own. They're only a rough guide to a shift, since a hole makes its atom's basin swell, and the border between two atoms of one element moves easily. So a species' gain of Bader electrons overstates what the hole draws from the slab, most of all where its atom is bonded to the surface. A bond here is a distance within about 0.4 Å of the sum of two covalent radii.", "scale": "The calculation gives only differences, so each functional is made to match one measured line of each element, which no shift depends on: Si 2p3/2 at 107.1 eV in SiH4 gas (our estimate from the 107.3 eV that Ozaki et al., 2016 give for Si 2p, which we take for the doublet's centre); Cl 2p3/2 at 207.39 eV in HCl gas (as given by Beach, 1985); Ru 3d5/2 at 280 eV from the Fermi level in ruthenium (as given by the X-Ray Data Booklet).", "known_errors": "Our lab check was on faces of metals, clean and with atoms or small molecules. r²SCAN missed 19 measured shifts of the substrate's own top atoms by 0.07 eV on average, or 20% of their mean size (RPBE by 0.06 eV and PBEsol by 0.06 eV), and by 0.1 at most, and had the right sign in 15 of the 15 of 0.2 eV or more. It missed 34 binding energies by 0.20 eV on average, or 0.05% (RPBE by 0.26 eV and PBEsol by 0.27 eV), and by 0.7 at most. In a change of those from one species or surface to another it missed by 0.29 eV, or 23% of the changes' mean size. That met our own marks. It had no case like this one, with such a species on this sort of substrate, so these values' errors may be larger. On the molecules by which we chose the PAW files, r²SCAN's shifts differed on average from those of all-electron PySCF, whose whole core relaxes, by 0.18 eV for Si (7%; 6 molecules; 0.11 eV in the final-state part alone), 0.09 eV for Cl (3%; 7 molecules; 0.03 eV in the final-state part alone) and 0.34 eV for Ru (5%; 3 molecules; 0.07 eV in the final-state part alone). In tests on Al, Cu or Ru, a line moved by 0.02 eV on average and 0.07 at most with the holes twice as far apart, at the same coverage (6 holes, in PBEsol); by 0.01 eV on average and 0.02 at most with a finer k-mesh (6 holes, in PBEsol); by 0.04 eV on average and 0.14 at most with a cutoff of 600 eV and exact projectors (6 holes, in r²SCAN). At the top of a tall species the holes' distance moved one by 0.11 eV. No thicker slab of a metal was tested. No shift of a surface species from a free molecule was checked against measurements, and such a one also has the error of the face's vacuum level. The lines are for this coverage, and include the field of the species in the other cells. In three PBEsol tests outside metals, a quarter of the coverage moved a line by 0.14 to 0.37 eV, or 14 to 27% of the species' change to the vacuum level. A line also depends on its structure: bonds 0.02 Å shorter moved one molecule's Hf 4f by 0.22 eV.", "doubts_on_the_structure": ["Each line's atom is described by its bonds in the structure that was used."], "substrate": {"about": "Its own lines are of a hole in a supercell of 96 atoms of the bulk crystal, at the slab's calculated lattice. The scales' crystals have lattices of their own, so even a pure metal's line can differ a little from the one that sets its scale.", "binding_energy_eV": {"Ru 3d5/2": {"r²SCAN": 279.99, "RPBE": 280.0, "PBEsol": 279.99}}, "clean_face's_work_function_eV": {"r²SCAN": 5.05, "RPBE": 4.87, "PBEsol": 5.17}, "work_function_with_the_species_in_r²SCAN_eV": 5.03}, "lines": [{"line": "Si 2p3/2", "atom": "Si1", "which_is": "Si in Cl3Si, bonded to 3 Cl, and to Ru of the surface", "atoms_like_it_with_itself": 1, "bond_lengths_ang": {"Cl": [2.06, 2.18, 2.18], "surface Ru": [2.28]}, "height_over_the_clean_face's_outermost_heavy_atom_ang": 2.2, "binding_energy_eV": {"r²SCAN": 101.38, "RPBE": 101.31, "PBEsol": 101.33}, "shifts": [{"from": "free SiCl4's Si bonded to 4 Cl", "eV": {"r²SCAN": -3.77, "RPBE": -3.73, "PBEsol": -3.48}, "initial-state_part_in_r²SCAN_eV": -0.9, "final-state_part_in_r²SCAN_eV": -2.87}], "in_r²SCAN": {"bader_charge_without_and_with_the_hole_e": [1.96, 1.17], "species'_gain_of_bader_electrons_with_the_hole": 1.13, "correction_for_the_hole's_images_already_included_eV": -0.01}}, {"line": "Cl 2p3/2", "atom": "Cl2", "which_is": "Cl, bonded to 3 Ru of the surface", "atoms_like_it_with_itself": 1, "bond_lengths_ang": {"surface Ru": [2.46, 2.48, 2.49]}, "height_over_the_clean_face's_outermost_heavy_atom_ang": 1.9, "binding_energy_eV": {"r²SCAN": 198.85, "RPBE": 198.92, "PBEsol": 198.98}, "shifts": [{"from": "free SiCl4's Cl bonded to Si", "eV": {"r²SCAN": -2.82, "RPBE": -2.81, "PBEsol": -2.54}, "initial-state_part_in_r²SCAN_eV": 0.58, "final-state_part_in_r²SCAN_eV": -3.4}], "in_r²SCAN": {"bader_charge_without_and_with_the_hole_e": [-0.46, -0.02], "species'_gain_of_bader_electrons_with_the_hole": 0.62, "correction_for_the_hole's_images_already_included_eV": -0.01}}, {"line": "Cl 2p3/2", "atom": "Cl3", "which_is": "Cl in Cl3Si, bonded to Si, and to Ru of the surface", "atoms_like_it_with_itself": 2, "bond_lengths_ang": {"Si": [2.18], "surface Ru": [2.51]}, "height_over_the_clean_face's_outermost_heavy_atom_ang": 2.5, "binding_energy_eV": {"r²SCAN": 199.19, "RPBE": 199.18, "PBEsol": 199.18}, "shifts": [{"from": "free SiCl4's Cl bonded to Si", "eV": {"r²SCAN": -2.48, "RPBE": -2.55, "PBEsol": -2.35}, "initial-state_part_in_r²SCAN_eV": 0.46, "final-state_part_in_r²SCAN_eV": -2.94}], "in_r²SCAN": {"bader_charge_without_and_with_the_hole_e": [-0.67, -0.09], "species'_gain_of_bader_electrons_with_the_hole": 0.66, "correction_for_the_hole's_images_already_included_eV": -0.02}}, {"line": "Cl 2p3/2", "atom": "Cl4", "which_is": "Cl in Cl3Si, bonded to Si", "atoms_like_it_with_itself": 1, "bond_lengths_ang": {"Si": [2.06]}, "height_over_the_clean_face's_outermost_heavy_atom_ang": 3.9, "binding_energy_eV": {"r²SCAN": 199.16, "RPBE": 199.15, "PBEsol": 199.1}, "shifts": [{"from": "free SiCl4's Cl bonded to Si", "eV": {"r²SCAN": -2.51, "RPBE": -2.59, "PBEsol": -2.42}, "initial-state_part_in_r²SCAN_eV": -0.27, "final-state_part_in_r²SCAN_eV": -2.24}], "in_r²SCAN": {"bader_charge_without_and_with_the_hole_e": [-0.74, -0.05], "species'_gain_of_bader_electrons_with_the_hole": 0.72, "correction_for_the_hole's_images_already_included_eV": -0.1}}, {"line": "Ru 3d5/2", "atom": "Ru5", "which_is": "surface Ru bonded to 9 Ru, and to Cl of the species", "atoms_like_it_with_itself": 5, "bond_lengths_ang": {"Ru": "2.56 to 2.74", "species Cl": [2.49]}, "height_over_the_clean_face's_outermost_heavy_atom_ang": 0.0, "binding_energy_eV": {"r²SCAN": 279.73, "RPBE": 279.74, "PBEsol": 279.77}, "shifts": [{"from": "the substrate's own line", "eV": {"r²SCAN": -0.27, "RPBE": -0.25, "PBEsol": -0.22}, "initial-state_part_in_r²SCAN_eV": -0.21, "final-state_part_in_r²SCAN_eV": -0.06}], "in_r²SCAN": {"bader_charge_without_and_with_the_hole_e": [0.08, -0.2], "range_of_the_like_atoms'_initial-state_shifts_from_this_one_eV": [-0.03, 0.02], "correction_for_the_hole's_images_already_included_eV": 0.0}}, {"line": "Ru 3d5/2", "atom": "Ru6", "which_is": "surface Ru bonded to 9 Ru, and to Si of the species", "atoms_like_it_with_itself": 1, "bond_lengths_ang": {"Ru": "2.60 to 2.74", "species Si": [2.28]}, "height_over_the_clean_face's_outermost_heavy_atom_ang": 0.0, "binding_energy_eV": {"r²SCAN": 279.69, "RPBE": 279.69, "PBEsol": 279.68}, "shifts": [{"from": "the substrate's own line", "eV": {"r²SCAN": -0.31, "RPBE": -0.3, "PBEsol": -0.31}, "initial-state_part_in_r²SCAN_eV": -0.39, "final-state_part_in_r²SCAN_eV": 0.08}], "in_r²SCAN": {"bader_charge_without_and_with_the_hole_e": [-0.35, -0.63], "correction_for_the_hole's_images_already_included_eV": 0.0}}], "agreement_of_the_functionals": {"shifts_whose_sign_they_agree_on": 6, "shifts_whose_sign_they_disagree_on": 0, "their_mean_span": "0.17 eV, or 8% of the shifts' mean size"}, "clean_face's_top_atoms'_binding_energies_in_r²SCAN_eV": ["Ru bonded to 9 Ru, 0.0 Å deep: 279.65", "Ru bonded to 12 Ru, 2.0 Å deep: 280.16"], "structure": {"about": "In Å, with z along the outward normal. The atoms with lines are numbered, and the rest of the species and the slab's nearest atoms follow.", "cell_ang": [[10.788, 0.0, 0.0], [-5.394, 9.343, 0.0], [0.0, 0.0, 21.0]], "atoms": ["Si1 0.00 0.00 0.00", "Cl2 -3.44 3.54 -0.24", "Cl3 -2.07 -0.60 0.37", "Cl4 0.93 -0.60 1.74", "Ru5 -2.07 4.33 -2.17", "Ru6 0.66 -0.38 -2.15", "Cl -0.34 2.12 0.36", "Ru -4.75 4.31 -2.16", "Ru -3.43 1.99 -2.17", "Ru -2.08 -0.39 -2.13", "Ru -0.67 2.01 -2.14", "Ru -3.40 5.09 -4.22", "Ru -2.05 2.75 -4.22", "Ru -0.70 5.09 -4.22", "Ru -0.71 0.42 -4.21", "Ru 0.65 -1.93 -4.25", "Ru 2.00 0.42 -4.25", "Ru 2.00 -2.66 -2.18", "Ru 3.34 -0.36 -2.18", "Ru -0.70 6.66 -2.18", "Ru -0.70 -2.72 -2.19", "Ru 2.03 1.98 -2.19", "Ru 0.67 4.33 -2.19", "Ru 1.98 6.62 -2.19"]}, "run_times": ["the ground state of a slab in VASP, in PBEsol and then RPBE and then r²SCAN (69 atoms): 1,976 s on 16 vCPUs (AMD EPYC).", "a core hole of a slab in VASP, in PBEsol and then RPBE and then r²SCAN, 6 runs (69 atoms): 1,109 to 1,726 s each on 16 vCPUs (AMD EPYC, Intel Xeon)."]}